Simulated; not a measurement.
{"series": "Loss of NMe2 from Sn(NMe2)ₙH₄₋ₙ as a radical, in the gas", "what_changes": "the number of NMe2 ligands, n", "about": "These values are gathered from the members' own records, and the series may have further members that aren't given here. A pair of members is compared in the methods that have both. The methods disagree on it if two put it in opposite orders, each by more than any stated margin, and it's otherwise too close to tell if one is within that margin. Signs are counted likewise. A percentage is null where the mean size is within the margin. Agreement between methods doesn't show that they're right.", "quantities": [{"quantity": "the reaction's enthalpy at 298 K, in kJ/mol", "methods_and_checks": ["Single points, in Gaussian bases, on PBE0-D3(BJ) structures, with shared vibrational and spin–orbit terms. CCSD(T) is in a triple-zeta basis, with MP2's correction to quadruple zeta. A member may never have been made. The check that follows covers only the members that are marked as within it. On 36 measured main-group bond enthalpies (nearly all to H, halogens or alkyls, and none of them to Ga or In), ωB97M-V is off by a mean of 10 kJ/mol (3.1%), and passes the marks that were set beforehand."], "members": [{"member": "SnH3(NMe2)", "ωB97M-V": 248.3, "PBE0-D3(BJ)": 236.8, "r²SCAN-D4": 222.8, "ωB97M(2)": 258.2, "CCSD(T)": 256.8}, {"member": "SnH2(NMe2)2", "ωB97M-V": 242.6, "PBE0-D3(BJ)": 224.9, "r²SCAN-D4": 205.2, "ωB97M(2)": 252.3, "CCSD(T)": 251.4}, {"member": "SnH(NMe2)3", "ωB97M-V": 247.6, "PBE0-D3(BJ)": 225.4, "r²SCAN-D4": 200.3, "ωB97M(2)": 255.9, "CCSD(T)": 254.6}, {"member": "Sn(NMe2)4", "ωB97M-V": 238.3, "PBE0-D3(BJ)": 210.8, "r²SCAN-D4": 179.6, "ωB97M(2)": 243.9, "CCSD(T)": 243.3}], "agreement": {"margin": 4.0, "all methods": {"on_each_member's_sign": {"agree": 4, "disagree": 0}, "on_each_pair's_order": {"agree": 4, "disagree": 1, "too_close_to_tell": 1}}, "PBE0-D3(BJ) against ωB97M-V": {"on_each_member's_sign": {"agree": 4, "disagree": 0}, "on_each_pair's_order": {"agree": 4, "disagree": 0, "too_close_to_tell": 2}, "mean_difference": -19.7, "mean_absolute_difference_as_percent_of_the_mean_size": 8.1, "mean_absolute_difference_in_changes_between_members_as_percent_of_their_mean_size": 150.0}, "r²SCAN-D4 against ωB97M-V": {"on_each_member's_sign": {"agree": 4, "disagree": 0}, "on_each_pair's_order": {"agree": 4, "disagree": 1, "too_close_to_tell": 1}, "mean_difference": -42.2, "mean_absolute_difference_as_percent_of_the_mean_size": 17.3, "mean_absolute_difference_in_changes_between_members_as_percent_of_their_mean_size": 312.9}, "ωB97M(2) against ωB97M-V": {"on_each_member's_sign": {"agree": 4, "disagree": 0}, "on_each_pair's_order": {"agree": 4, "disagree": 0, "too_close_to_tell": 2}, "mean_difference": 8.38, "mean_absolute_difference_as_percent_of_the_mean_size": 3.4, "mean_absolute_difference_in_changes_between_members_as_percent_of_their_mean_size": 40.9}, "CCSD(T) against ωB97M-V": {"on_each_member's_sign": {"agree": 4, "disagree": 0}, "on_each_pair's_order": {"agree": 4, "disagree": 0, "too_close_to_tell": 2}, "mean_difference": 7.33, "mean_absolute_difference_as_percent_of_the_mean_size": 3.0, "mean_absolute_difference_in_changes_between_members_as_percent_of_their_mean_size": 36.9}}}, {"quantity": "the length of the bond that breaks, in Å", "methods_and_checks": ["Relaxed in PBE0-D3(BJ), in the DFT code. On 33 measured gas-phase bond lengths, PBE0-D3(BJ) is off by a mean of 0.009 Å (0.5%), and passes the marks that were set beforehand."], "members": [{"member": "SnH3(NMe2)", "PBE0-D3(BJ)": 2.032}, {"member": "SnH2(NMe2)2", "PBE0-D3(BJ)": 2.02}, {"member": "SnH(NMe2)3", "PBE0-D3(BJ)": 2.024}, {"member": "Sn(NMe2)4", "PBE0-D3(BJ)": 2.023}]}]}